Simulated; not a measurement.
{"reaction": "[MoF₄(H₂O)₂] + F⁻ ⇌ [MoF₅(H₂O)]⁻ + H₂O", "what": "Binding of F⁻, to give Mo(IV) with 5 × fluoride, at a net charge of −1", "ligand": {"name": "fluoride", "as_a_neutral_molecule": "HF", "SMILES_without_its_movable_protons,_and_with_its_donors_numbered": "[F-:1]"}, "about": "An equilibrium in water at 25 °C and infinite dilution, of the sort that decides what wet etches, cleans and polishes dissolve and keep in solution. A complex here has one central atom, and is given in its lowest form found, with whatever number of bound waters that has. Ions and ligands are crossed to fill series, so many of these species would really precipitate, polymerise or react further, or form too slowly to be seen, and none of that is considered.", "series": ["Binding of F⁻, to give M(IV) with 5 × fluoride, at a net charge of −1", "Binding of L, with a charge of −1, to give Mo(IV) with 5 × L, at a net charge of −1", "Binding of F⁻, to give Mo(IV) with n × fluoride, at a net charge of +4 − n"], "method": {"solvent": "There are two models of the water, both inside a continuum. The fuller one gives each solute 12 explicit outer waters, beyond any that are bound to its centre. The other has no outer waters. The continuum has no hydrogen bonds, and hydrates small or highly charged ions too weakly, so without outer waters a reaction that neutralises charge is often too favourable by many powers of ten.", "structures": "The learned potential OrbMol-v2, with a cheap continuum and corrections from DFT, searched the number of bound waters, the donors, the protons' places, the shape and the conformation. The lowest forms were then relaxed in B3LYP-D4 by PySCF, in C-PCM water with SMD's radii, with def2-SVP on H to F, def2-TZVP on heavier atoms (less the main groups' f functions), and diffuse functions on N, chalcogens and halogens. They were ranked by their free energy in ωB97M-V, the main method, less 8 kJ/mol for each bound water, which is our estimate of its gain from outer waters. The lowest was given outer waters, as were any close second and any likely form with one or two more bound waters, which may last only among outer ones. The lowest of those was then taken, by that method and the potential's vibrations, or by DFT's own where those were in doubt. It's used in every method. The model with no outer waters uses the form from which that cluster was begun, which needn't be its own lowest. Except under its clusters, a species is described below as it is with no outer waters.", "outer_waters": "The learned potential searched about 250 arrangements of the outer waters on that form, and B3LYP-D4 relaxed the whole of the likeliest cluster in which the solute keeps its protons and ligands. Its vibrations are from one-sided differences of DFT's forces, less the potential's estimate of their anharmonic error. A solute X has the chemical potential of X(H₂O)₁₂, less that of (H₂O)₁₂ at a twelfth of the liquid's concentration. One minimum so stands for the liquid's many arrangements. Bound waters may come off as it relaxes, which leaves more than 12 outer ones, and those further ones are subtracted at water's own chemical potential. The solute's conformation isn't searched again among the waters, so it may keep an inner hydrogen bond that they would really open. A free ligand, or an ion with only water's ligands, usually has the mean of two or three independent searches. Any CCSD(T) value with outer waters is ωB97M-V's, plus what CCSD(T) changes in the reaction without them, in which each proton is for this counted as H₃O⁺ less H₂O. There is none if a species has another form among the waters.", "free_energies": "All methods share the terms for nuclear motion: a rigid rotor with B3LYP-D4's unscaled harmonic vibrations, from differences of its forces, with Grimme's free-rotor entropy for modes under about 100 cm⁻¹. Small imaginary wavenumbers, which waters' nearly free turns often give, count as real. The terms include the spin's multiplicity and the symmetry number, which for a complex and its clusters is that of its donors on the nearest ideal polyhedron, halved if it's chiral and its ligand isn't. A linear complex has the whole molecule's, if that is larger. Other forms, conformers and orbital degeneracy aren't counted. Solutes are at 1 mol/L, and water is the pure liquid.", "stand_ins": "So it searched again, with a closed-shell element standing in for the centre, for the outer waters of [MoF₄(H₂O)₂], and for the forms and outer waters of [MoF₅(H₂O)]⁻. DFT relaxed both results with the real element, and the second was taken if it was clearly lower or a new form.", "energies": "Final energies are single points by PySCF, in the def2-TZVPD basis with density fitting, in SMD's continuum of water at 25 °C, with SMD18's radii for Br and I and at least 2 Å for each metal. Elements past Kr have def2's scalar-relativistic core potentials, and there is no other relativity, no spin–orbit coupling and no counterpoise correction. The second continuum is C-PCM, with 1.2 times the van der Waals radii (1.32 Å for H, and at least 2.4 Å for metals) and no surface tensions. The values in a vacuum are on the same structures. There most ions with two or more negative charges don't bind their last electrons, which only the basis holds in. Open shells are unrestricted. Several fillings of the centre's open shell were tried where its levels lie close.", "water": "With outer waters, a water molecule's chemical potential is the step from (H₂O)₁₂ to (H₂O)₁₃, by the means of about 16 searches of each. Without them, it's that of one molecule in the continuum, at 55.34 mol/L.", "properties": "Charges, spins and Wiberg's bond orders are of ωB97M-V's orbitals in SMD, in intrinsic atomic orbitals that are built on the free atoms' Hartree–Fock orbitals. The frontier levels are that calculation's too, where the lowest empty one is often a diffuse state, and the dipole is about the centre of mass.", "tests": "Of 464 species that were searched again with twice the starts, 13 came out over 14 kJ/mol lower with outer waters, which is 2.5 powers of ten in a constant, and 13 as much higher. The largest fall was 25 kJ/mol. Of 925 searches of outer waters on ions that had several, 1 ended over 25 kJ/mol above their middle one, or the lower of two. Such a stray is left out, but wouldn't be noticed in a complex with a ligand, which nearly always has only one. In 189 reactions with no outer waters, ωB97M-V/def2-QZVPPD was 2.9 kJ/mol from the main method on average (4.2% of their free energies' mean size). In 189 reactions with no outer waters, ωB97M-V by Psi4 was 0.9 kJ/mol from the main method on average (1.3% of their free energies' mean size).", "runs": "The runs below include those on rival forms, whose warnings needn't apply to the forms that are used."}, "doubts": ["Some of these results are doubtful; see the notes after them."], "results": [{"model": "with 12 outer waters", "equation": "[MoF₄(H₂O)₂] + F⁻ ⇌ [MoF₅(H₂O)]⁻ + H₂O", "known_error": "Against 553 binding constants that were measured, or follow from measured constants, ωB97M-V's values with 12 outer waters were 2.5 powers of ten off on average (50% of their mean size), with a mean error of +1.8. The other methods' average misses were: PBE0-D3(BJ) 3.3, r²SCAN-D4 2.9, CCSD(T) 2.5 (on 131). Between like-charged cases that differ only in the ion or the ligand, the 2741 changes were off by 67% of their measured mean size, and 92% of the 1754 of a power of ten or more had the right sign. Within one oxidation state, the 2708 changes were off by 67% of their measured mean size, and 92% of the 1736 of a power of ten or more had the right sign. The check of ωB97M-V, whose marks were 2 powers of ten, 50% and 85%, was missed. For the 270 with a ligand that we class, like this one, as binding by one donor, the mean error was +0.3, with a standard deviation of 1.9. For the 16 with this case's charges, the mean error was −0.1, with a standard deviation of 2.0. For the 44 with this ligand, the mean error was +0.1, with a standard deviation of 1.5. Too few have this ion to give an error for those.", "scatter": "Independent searches of one solute's outer waters scatter by about 6 kJ/mol, which here is a standard deviation of about 1.5 in the value.", "log₁₀ K of binding": {"ωB97M-V": 1.1, "PBE0-D3(BJ)": 0.9, "r²SCAN-D4": 0.6}, "agreement": "The 3 methods agree in sign, and span 0.5, or 45% of ωB97M-V's value. They share the structures and the model of the water, whose errors aren't in that spread."}, {"model": "with no outer waters", "equation": "[MoF₄(H₂O)₂] + F⁻ ⇌ [MoF₅(H₂O)]⁻ + H₂O", "known_error": "Against 553 binding constants that were measured, or follow from measured constants, ωB97M-V's values with no outer waters were 9.3 powers of ten off on average (185% of their mean size), with a mean error of +9.3. The other methods' average misses were: PBE0-D3(BJ) 10.0, r²SCAN-D4 10.1, LC-ωPBE-D3(BJ) 10.4, CCSD(T) 9.1 (on 188). Between like-charged cases that differ only in the ion or the ligand, the 2741 changes were off by 121% of their measured mean size, and 93% of the 1754 of a power of ten or more had the right sign. Within one oxidation state, the 2708 changes were off by 120% of their measured mean size, and 93% of the 1736 of a power of ten or more had the right sign. The check of ωB97M-V, whose marks were 2 powers of ten, 50% and 85%, was missed. For the 270 with a ligand that we class, like this one, as binding by one donor, the mean error was +6.9, with a standard deviation of 5.1. For the 16 with this case's charges, the mean error was +8.7, with a standard deviation of 4.2. For the 44 with this ligand, the mean error was +14.4, with a standard deviation of 3.7. Too few have this ion to give an error for those.", "log₁₀ K of binding": {"ωB97M-V": 18.8, "PBE0-D3(BJ)": 18.7, "r²SCAN-D4": 19.7, "LC-ωPBE-D3(BJ)": 18.1}, "agreement": "The 4 methods agree in sign, and span 1.6, or 9% of ωB97M-V's value. They share the structures and the model of the water, whose errors aren't in that spread.", "in_another_continuum": {"ωB97M-V in C-PCM": 20.8}}], "free_energy's_parts_kJ_per_mol": {"ωB97M-V energy in a vacuum": -260.6, "ωB97M-V SMD solvation": 160.8, "B3LYP-D4 nuclear motion, with spin and symmetry": -7.5, "total with no outer waters": -107.3, "ωB97M-V change to the model with outer waters": 101.0, "total with 12 outer waters": -6.3}, "species": [{"species": "[MoF₄(H₂O)₂]", "spin": "triplet", "spins_tried": ["triplet", "singlet"], "ωB97M-V_⟨S²⟩": 2.006, "coordination_number": 6, "shape": "octahedral", "opposite_each_other": ["F and F", "F and F", "H₂O and H₂O"], "bonds_to_the_centre": [{"donor": "F", "B3LYP-D4_lengths_Å": [1.926, 1.926, 1.928, 1.928], "ωB97M-V_bond_orders": [0.64, 0.64, 0.64, 0.63]}, {"donor": "H₂O", "B3LYP-D4_lengths_Å": [2.146, 2.147], "ωB97M-V_bond_orders": [0.35, 0.35]}], "ωB97M-V_charges_e": {"Mo": 1.9, "F, on average": -0.58, "H₂O, on average": 0.22}, "ωB97M-V_spin_on_the_centre": 1.8, "most_positive_proton": {"on": "O", "ωB97M-V_charge_e": 0.451, "B3LYP-D4_bond_length_Å": 0.974}, "ωB97M-V_levels_eV": {"highest filled": -9.219, "lowest empty": -0.665}, "ωB97M-V_dipole_D": 2.34, "ωB97M-V_SMD_solvation_energy_kJ_per_mol": -136.5, "B3LYP-D4_zero_point_energy_kJ_per_mol": 152.8, "symmetry_number": 8, "searched": {"relaxations by the learned potential": 352, "constitutions ranked by DFT": 14, "forms that DFT began to relax": 18}, "other_forms": [{"form": "[MoF₄(H₂O)₃]", "spin": "triplet", "shape": "capped octahedral", "donors": {"F": 4, "H₂O": 3}, "free_energy_above_it_with_no_outer_waters_kJ_per_mol": {"ωB97M-V": 19.7, "PBE0-D3(BJ)": 25.8, "r²SCAN-D4": 14.6, "LC-ωPBE-D3(BJ)": 30.9}}, {"form": "[MoF₄(H₂O)₂]", "spin": "singlet", "shape": "octahedral", "donors": {"F": 4, "H₂O": 2}, "free_energy_above_it_with_no_outer_waters_kJ_per_mol": {"ωB97M-V": 67.1, "PBE0-D3(BJ)": 85.0, "r²SCAN-D4": 96.0, "LC-ωPBE-D3(BJ)": 85.1}}], "forms_compared_with_outer_waters": {"about": "Each is from its own search, and as DFT left it. Their free energies are by ωB97M-V and the learned potential's vibrations, and are unsure by about 10 kJ/mol. ", "forms": [{"form": "[MoF₄(H₂O)₂]", "spin": "triplet", "shape": "octahedral", "donors": {"F": 4, "H₂O": 2}, "free_energy_kJ_per_mol": 0}, {"form": "[MoF₄(H₂O)₃]", "spin": "triplet", "shape": "capped octahedral", "donors": {"F": 4, "H₂O": 3}, "free_energy_kJ_per_mol": 6}]}, "its_clusters_with_outer_waters": [{"hydrogen_bonds_given_to_the_outer_waters": 4, "hydrogen_bonds_taken_from_them": 4, "ωB97M-V_charge_on_them_e": 0.26, "B3LYP-D4_bonds_to_the_centre_Å": {"F": [1.915, 1.938, 1.944, 1.961], "H₂O": [2.106, 2.107]}, "ωB97M-V_chemical_potential_less_that_with_no_outer_waters_kJ_per_mol": -34.5}]}, {"species": "F⁻", "spin": "singlet", "ωB97M-V_most_negative_donor's_charge_e": -1.0, "ωB97M-V_levels_eV": {"highest filled": -10.196, "lowest empty": 3.901}, "ωB97M-V_dipole_D": 0.0, "ωB97M-V_SMD_solvation_energy_kJ_per_mol": -358.7, "B3LYP-D4_zero_point_energy_kJ_per_mol": 0.0, "symmetry_number": 1, "its_clusters_with_outer_waters": [{"hydrogen_bonds_given_to_the_outer_waters": 0, "hydrogen_bonds_taken_from_them": 5, "ωB97M-V_charge_on_them_e": -0.36, "ωB97M-V_chemical_potential_less_that_with_no_outer_waters_kJ_per_mol": -73.5}, {"hydrogen_bonds_given_to_the_outer_waters": 0, "hydrogen_bonds_taken_from_them": 4, "ωB97M-V_charge_on_them_e": -0.35, "ωB97M-V_chemical_potential_less_that_with_no_outer_waters_kJ_per_mol": -68.4}, {"hydrogen_bonds_given_to_the_outer_waters": 0, "hydrogen_bonds_taken_from_them": 4, "ωB97M-V_charge_on_them_e": -0.33, "ωB97M-V_chemical_potential_less_that_with_no_outer_waters_kJ_per_mol": -70.5}]}, {"species": "[MoF₅(H₂O)]⁻", "spin": "triplet", "spins_tried": ["triplet", "singlet"], "ωB97M-V_⟨S²⟩": 2.006, "coordination_number": 6, "shape": "octahedral", "opposite_each_other": ["F and F", "F and F", "F and H₂O"], "bonds_to_the_centre": [{"donor": "F", "B3LYP-D4_lengths_Å": [1.94, 1.941, 1.942, 1.942, 1.978], "ωB97M-V_bond_orders": [0.6, 0.6, 0.6, 0.6, 0.54]}, {"donor": "H₂O", "B3LYP-D4_lengths_Å": [2.196], "ωB97M-V_bond_orders": [0.29]}], "ωB97M-V_charges_e": {"Mo": 1.9, "F, on average": -0.62, "H₂O": 0.18}, "ωB97M-V_spin_on_the_centre": 1.78, "most_positive_proton": {"on": "O", "ωB97M-V_charge_e": 0.444, "B3LYP-D4_bond_length_Å": 0.973}, "ωB97M-V_levels_eV": {"highest filled": -8.499, "lowest empty": -0.298}, "ωB97M-V_dipole_D": 9.89, "ωB97M-V_SMD_solvation_energy_kJ_per_mol": -303.6, "B3LYP-D4_zero_point_energy_kJ_per_mol": 89.7, "symmetry_number": 4, "searched": {"relaxations by the learned potential": 704, "constitutions ranked by DFT": 17, "forms that DFT began to relax": 28}, "B3LYP-D4_harmonic_wavenumbers_cm⁻¹": "51 124 134 144 159 172 197 200 236 244 366 470 502 510 531 532 592 700 1601 3727 3797", "B3LYP-D4_atoms_Å": "Mo 0.000 0.000 0.000; F -1.140 0.743 1.385; F 1.576 0.918 0.766; F 0.319 -1.563 1.104; F -0.393 1.526 -1.134; F 1.093 -0.765 -1.410; O -1.763 -1.020 -0.823; H -1.719 -1.991 -0.867; H -2.062 -0.728 -1.702", "its_clusters_with_outer_waters": [{"hydrogen_bonds_given_to_the_outer_waters": 2, "hydrogen_bonds_taken_from_them": 5, "ωB97M-V_charge_on_them_e": -0.02, "B3LYP-D4_bonds_to_the_centre_Å": {"F": [1.924, 1.944, 1.952, 1.958, 2.006], "H₂O": [2.121]}, "ωB97M-V_chemical_potential_less_that_with_no_outer_waters_kJ_per_mol": -13.3}], "the_first_cluster's_B3LYP-D4_atoms_Å": "Mo 0.000 0.000 0.000; F -0.644 1.529 1.013; F 1.748 0.934 -0.311; F 0.694 -0.785 1.654; F -0.717 0.755 -1.618; F 0.672 -1.545 -0.985; O -1.848 -0.972 0.372; H -1.817 -1.964 0.567; H -2.592 -0.864 -0.315; O -4.560 -3.168 0.210; H -5.043 -3.930 -0.143; H -3.621 -3.461 0.295; O -0.668 -1.401 3.930; H -0.167 -1.139 4.717; H -0.095 -1.192 3.161; O -4.603 -2.576 2.999; H -4.127 -1.713 2.978; H -4.710 -2.810 2.053; O -3.867 2.217 3.387; H -4.828 2.167 3.502; H -3.573 1.279 3.260; O -3.857 -0.886 -1.256; H -4.309 -1.647 -0.830; H -4.365 -0.074 -1.004; O -5.024 1.481 -0.589; H -5.765 1.403 0.030; H -4.319 1.967 -0.085; O -2.102 -3.774 3.500; H -3.022 -3.429 3.432; H -1.566 -2.989 3.747; O -1.906 -3.552 0.791; H -1.870 -3.730 1.766; H -1.087 -3.925 0.383; O -2.989 -0.307 2.883; H -2.217 -0.607 3.415; H -2.669 -0.404 1.960; O 0.393 -4.222 -0.524; H 1.122 -4.518 0.042; H 0.590 -3.281 -0.719; O -3.100 2.827 0.802; H -2.235 2.373 0.789; H -3.411 2.710 1.731; O 2.233 3.450 0.541; H 3.126 3.664 0.233; H 2.074 2.533 0.224"}], "notes_on_the_results": {"doubts": ["[MoF₄(H₂O)₂]: It has an imaginary wavenumber of 144i cm⁻¹, which was counted as real, so it may not be a minimum."]}, "run_times": ["a search by a learned potential (OrbMol-v2, with a cheap continuum), with single points and forces by B3LYP-D4 in C-PCM water in PySCF, 4 runs (12 to 14 atoms): 92 to 165 s each on 8 vCPUs (AMD EPYC, Intel Xeon).", "relaxation of the likeliest forms by B3LYP-D4 in C-PCM water, in PySCF, 6 runs (9 to 14 atoms): 186 to 518 s each on 8 vCPUs (AMD EPYC, Intel Xeon).", "a search by a learned potential (OrbMol-v2, with a cheap continuum), with single points by B3LYP-D4 in C-PCM water in PySCF (3 atoms): 18 s on 8 vCPUs (AMD EPYC).", "relaxation of the likeliest forms by B3LYP-D4 in C-PCM water, in PySCF, 2 runs (3 to 9 atoms): 17 to 384 s each on 4 vCPUs (AMD EPYC).", "vibrations by B3LYP-D4 in C-PCM water, in PySCF, 3 runs (3 to 11 atoms): 5 to 389 s each on 4 vCPUs (AMD EPYC, Intel Xeon).", "def2-TZVPD single points in PySCF, in four functionals in SMD water, and in ωB97M-V also in C-PCM and a vacuum, 14 runs (1 to 14 atoms): 8 to 376 s each on 4 vCPUs (AMD EPYC, Intel Xeon).", "vibrations by B3LYP-D4 in C-PCM water, in PySCF, 3 runs (11 to 14 atoms): 101 to 230 s each on 16 vCPUs (AMD EPYC, Intel Xeon).", "a search of outer waters by a learned potential (OrbMol-v2, with a cheap continuum), 6 runs (37 to 50 atoms): 409 to 1,063 s each on 32 vCPUs (AMD EPYC).", "relaxation with outer waters by B3LYP-D4 in C-PCM water, in PySCF, 9 runs (37 to 50 atoms): 219 to 1,274 s each on 16 vCPUs (AMD EPYC, Intel Xeon).", "a search of outer waters by a learned potential (OrbMol-v2, with a cheap continuum), with a closed-shell stand-in for the centre, 3 runs (45 to 50 atoms): 844 to 1,341 s each on 32 vCPUs (AMD EPYC).", "def2-TZVPD single points in PySCF, in three functionals in SMD water, 3 runs (45 to 50 atoms): 1,065 to 1,649 s each on 16 vCPUs (AMD EPYC, Intel Xeon).", "vibrations with outer waters by B3LYP-D4 in C-PCM water, in PySCF, 7 runs (37 to 47 atoms): 590 to 2,581 s each on 32 vCPUs (AMD EPYC, Intel Xeon).", "single point by B3LYP-D4 in C-PCM water, in PySCF (1 atoms): 10 s on 4 vCPUs (AMD EPYC).", "def2-TZVPD single points in PySCF, in three functionals in SMD water, 3 runs (37 atoms): 510 to 528 s each on 8 vCPUs (AMD EPYC).", "a search by a learned potential (OrbMol-v2, with a cheap continuum and a closed-shell stand-in for the centre), with single points and forces by B3LYP-D4 in C-PCM water in PySCF, 2 runs (9 atoms): 110 to 133 s each on 8 vCPUs (AMD EPYC)."]}